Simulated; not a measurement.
{"formula": "K6PbF8", "space_group": "R-3", "property": "relaxed structure and formation energy", "method": {"name": "r²SCAN", "program": "dft", "known_error": "On oxides and halides in our tests, it missed measured formation enthalpies by 0.07 eV per atom and volumes by 1% on average. Its competing phases and elements may have used any of our builds. Put on one zero, their energies agreed within 0.13 meV per atom in nine of ten, but about one magnetic run in fifty ended in another state."}, "notes": ["A learned potential took the relaxation's first steps, and DFT finished it. No distortion of lower symmetry was looked for, except any that an order of spins or orbitals brings, so the crystal may be unstable against one.", "The values with spin–orbit coupling rest on a further run, with no atom moved. All the others leave it out. In our tests on four compounds of Pb, formation energies lay 0.12 eV per atom below measured enthalpies on average without the coupling, and 0.03 below with it.", "The hull is built from a list of measured and predicted phases of these elements, in the same method. Most of those were relaxed by a learned potential and then loosely by DFT, which in a few left the potential's cell as it was.", "Without spin–orbit coupling, which lowers free atoms of Tl, Pb, Bi and Po, the cohesive energy is too high.", "A label such as F1 counts that element's sites, in the structure's order.", "The formation energy is relative to bcc K, fcc Pb and F₂ molecules.", "Our list of phases has no other structure of this formula, so none was compared.", "Without spin–orbit coupling, the gap in r²SCAN of a halide of Tl or Pb is typically about 10% too narrow.", "With spin–orbit coupling a gap in r²SCAN is usually too narrow, so it needn't be nearer the real one than the gap without."], "structure": {"cell": {"a": 7.777, "c": 16.069}, "sites": [["K", "18f", 0.0179, 0.4126, 0.9166], ["Pb", "3a", 0, 0, 0], ["F", "6c", 0, 0, 0.3364], ["F", "18f", 0.0119, 0.2613, 0.088]], "relaxed_in": "r²SCAN", "before_relaxation": {"source": "a calculated one from the Alexandria database", "space_group": "R-3", "cell": {"a": 7.912, "c": 16.444}, "sites": [["K", "18f", 0.0205, 0.4154, 0.9157], ["Pb", "3a", 0, 0, 0], ["F", "6c", 0, 0, 0.3336], ["F", "18f", 0.0154, 0.2598, 0.0883]]}}, "values": {"formation_energy_eV_per_atom": -2.804, "energy_above_hull_meV_per_atom": 53, "cohesive_energy_eV_per_atom": 3.8, "band_gap_eV": 5.55, "gap_is_direct": false, "least_direct_gap_eV": 5.57, "density_g_per_cm3": 3.51, "volume_Å3_per_atom": 18.7, "magnetic_order": "none", "formation_energy_with_spin_orbit_eV_per_atom": -2.781, "band_gap_with_spin_orbit_eV": 4.91, "least_direct_gap_with_spin_orbit_eV": 4.93, "dimensions_of_bonding": 3, "is_polar": false, "nearest_neighbours_Å": {"Pb–F": 2.44, "K–F": 2.63}, "neighbours": {"K": "7 F at 2.63 to 2.99 Å", "Pb": "6 F at 2.44 Å [PbF₆ octahedron]", "F1": "6 K (3 at 2.65 and 3 at 2.80 Å)", "F2": "1 Pb at 2.44 Å and 5 K at 2.63 to 2.99 Å"}, "shortest_distances_of_other_pairs_Å": {"K–K": 3.08, "K–Pb": 3.42}, "lowest_mixture_of_other_formulas": [{"formula": "KF", "space_group": "Fm-3m", "share_of_atoms": 0.667, "formation_energy_eV_per_atom": -2.929, "structure_is_from": "the Materials Project"}, {"formula": "KPbF3", "space_group": "R-3", "share_of_atoms": 0.333, "formation_energy_eV_per_atom": -2.714, "structure_is_from": "our own calculations"}], "energy_above_that_mixture_meV_per_atom": 53}, "notes_on_the_results": {"notes": ["No moments survive from a start with parallel spins.", "The band gap is indirect, from the zone-boundary point k = (0, 0.5, 1) to the zone-boundary point k = (0, 0, 1.5). The least direct gap lies at the zone-boundary point k = (0, 0, 1.5). Here k is in the reciprocal axes of the conventional cell."]}, "run_times": {"relaxation_and_ground_state": ["The learned potential PET-MAD, first guess at the structure, which DFT may not use (15 atoms): 12 s on 4 vCPUs (AMD EPYC).", "r²SCAN single point, 3 runs (15 atoms): from 20 s (50 k-points, spin-polarised) to 22 s (162 k-points) on 4 vCPUs (Intel Xeon), summing to 62 s.", "r²SCAN relaxation (15 atoms, 50 k-points, 4 steps): 8 s on 16 vCPUs (Intel Xeon).", "r²SCAN single point with band energies, 2 runs (15 atoms, 50 k-points): 21 s (bands at 41 k-points) and 31 s (bands at 10 k-points) on 4 vCPUs (Intel Xeon).", "r²SCAN+SOC single point with band energies, 2 runs (15 atoms, 3×3×3 k-mesh): 7 s (bands at 9 k-points) and 10 s (with a search for the band edges over many further k-points) on 16 vCPUs (Intel Xeon).", "Together these used 15 vCPU-minutes."]}}